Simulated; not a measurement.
{"formula": "ZrRhSb", "space_group": "F-43m", "property": "large polarons", "method": {"name": "r²SCAN, by Fröhlich's model and Feynman's solution of it, from the band masses, the Born charges and the vibrations at Γ", "program": "dft", "known_error": "In our tests on six simple semiconductors and halides, the electrons' coupling lay within 20% of the value that follows from measurements in five (listed by Devreese, arXiv:cond-mat/0004497) and was half of it in CuCl (whose measured phonon we took from memory), and holes, edges of d or f bands and compounds of Pb, Bi or Po weren't tested."}, "notes": ["Spin–orbit coupling is left out. Where an edge is made of the levels of Sb, other than s levels, it can change that carrier's mass severalfold, and the other values change with the mass.", "Masses are in electron masses, at the polar phonons' energy from each band edge, and α is the Fröhlich coupling. The model leaves out short-range forces, which can trap a carrier whatever its α.", "The remaining notes are on the crystal's structure and ground state.", "The gap in r²SCAN is typically 20 to 30% too narrow, by our tests."], "caution": "Some of these results are doubtful; see the notes after them.", "values": {"electron_frohlich_coupling": 0.55, "electron_polaron_binding_meV": 17, "electron_polaron_mass_m_e": 1.7, "hole_frohlich_coupling": 0.34, "hole_polaron_binding_meV": 10, "hole_polaron_mass_m_e": 0.63, "mean_longitudinal_polar_phonon_meV": 30}, "structure": {"cell": {"a": 6.296}, "sites": [["Zr", "4a", 0, 0, 0], ["Rh", "4c", 0.25, 0.25, 0.25], ["Sb", "4b", 0.5, 0.5, 0.5]], "relaxed_in": "r²SCAN", "starting_structure": "a calculated one from the Materials Project"}, "ground_state": {"method": "r²SCAN", "program": "dft", "energy_above_hull_meV_per_atom": 0, "magnetic_order": "none"}, "notes_on_the_results": {"notes": ["ε∞ is 15.08 and ε₀ is 21.7, and 1/ε∞ − 1/ε₀, as a mean over directions, is 0.0202. The longitudinal polar modes that screen most lie at about 31 meV.", "Electrons, at X: the conductivity mass is 1.6, and α uses ⟨√m⟩² = 1.7. Summed over the polar modes, α is 0.55, and with a mean phonon of 30 meV the length √(ħ/2mω) is 8.7 Å. The polaron is bound by 16.8 meV, and its mass is 1.7.", "Holes, at Γ: the conductivity mass is 0.59, and α uses ⟨√m⟩² = 0.64, over 3 bands. Summed over the polar modes, α is 0.34, and with a mean phonon of 30 meV the length √(ħ/2mω) is 14.0 Å. The polaron is bound by 10.4 meV, and its mass is 0.63. With the band's anisotropy, the coupling is taken to add to the polaron's mass as α = 0.38 would in a round band. By direction and band, the masses run from about 0.18 to 2.8 or more, so one mass stands for them only roughly.", "With so narrow a calculated gap, ε∞ and a light band's mass can be far off, and the polarons' values with them."]}, "run_times": {"this_property": ["r²SCAN DFPT Γ-point phonons, permittivity and Born charges with their ground state (3 atoms, 6×6×6 k-mesh, further k-points of its own for the field's response): 19 s on 4 vCPUs (AMD EPYC).", "r²SCAN single point with band energies, 2 runs (3 atoms, 5×5×5 k-mesh): 7 s (bands at 56 k-points) and 7 s (bands at 49 k-points) on 4 vCPUs (AMD EPYC).", "Together these used 2.2 vCPU-minutes."]}}